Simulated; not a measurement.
{"formula": "Cd5Te4S", "space_group": "R3m", "property": "Seebeck coefficient against doping and temperature", "of": {"carriers": "electrons"}, "method": {"name": "Boltzmann equation at a constant relaxation time, on r²SCAN's bands with spin–orbit coupling and without rVV10", "program": "The DFT code and BoltzTraP2 26.3.1", "known_error": "In our tests on 18 doped crystals with gaps under 1 eV in r²SCAN, it missed 76 measured coefficients by 24 μV/K in the median, and nine in ten by under 100."}, "notes": ["BoltzTraP2 interpolated the bands from 46 k-points that symmetry leaves distinct, and misses further points near the edges by about 2 meV.", "Each mass is that of one parabolic band with as many electrons and the same conductivity or Seebeck coefficient. Those are of the electrons alone, and count the undoped crystal's own among them.", "The values without an axis are for grains of all orientations side by side.", "While one sign of carrier conducts, the coefficient depends on how the relaxation time changes with energy, and not on its length. The second set of values has scattering in proportion to the density of states, which in doped crystals missed measurements by more, nearly always falling short, and sometimes had the wrong sign.", "The highest power factor is sought among the dopings of 10¹⁷ to 10²¹ per cm³ that give the coefficient the carriers' own sign, and leave the Fermi level within 0.5 eV of the gap.", "Doping only moves the Fermi level in the static crystal's bands, which is crude at 10²¹ per cm³. Phonon drag and polarons are left out, and whether the crystal can be so doped or so heated isn't calculated.", "The remaining notes are on the crystal's structure and ground state.", "Without spin–orbit coupling, a narrow gap in r²SCAN+rVV10 of a compound of Sb, Te, Hg or Tl can be too wide as well as too narrow.", "With spin–orbit coupling a gap in r²SCAN+rVV10 is usually too narrow, so it needn't be nearer the real one than the gap without."], "caution": "Some of these results are doubtful; see the notes after them.", "values": {"net_doping_per_cm3": [1e+18, 1e+19, 1e+20, 1e+21], "seebeck_coefficient_microvolt_per_K": {"300 K": [-219, -79, -23, null], "600 K": [-313, -145, -47, null], "900 K": [-268, -194, -69, null]}, "seebeck_coefficient_with_scattering_by_density_of_states_microvolt_per_K": {"300 K": [-162, -33, 1, null], "600 K": [-245, -78, -2, null], "900 K": [-259, -119, -12, null]}, "seebeck_coefficient_by_axis_microvolt_per_K": {"a": {"300 K": [-220, -80, -32, null], "600 K": [-315, -150, -59, null], "900 K": [-243, -203, -84, null]}, "c": {"300 K": [-218, -76, 7, null], "600 K": [-309, -135, -1, null], "900 K": [-323, -174, -14, null]}}, "conductivity_over_relaxation_time_1e18_per_ohm_m_s": {"300 K": [0.22, 1.8, 8.9, null], "600 K": [0.18, 1.6, 8.6, null], "900 K": [0.24, 1.4, 8.2, null]}, "conductivity_over_relaxation_time_by_axis_1e18_per_ohm_m_s": {"a": {"300 K": [0.21, 1.7, 10, null], "600 K": [0.18, 1.6, 10, null], "900 K": [0.25, 1.4, 9.8, null]}, "c": {"300 K": [0.23, 1.8, 6.1, null], "600 K": [0.19, 1.6, 5.7, null], "900 K": [0.22, 1.3, 5.2, null]}}, "undoped_seebeck_coefficient_microvolt_per_K": {"300 K": -381, "600 K": -238, "900 K": -181}, "undoped_seebeck_coefficient_with_scattering_by_density_of_states_microvolt_per_K": {"300 K": -781, "600 K": -410, "900 K": -284}, "undoped_seebeck_coefficient_by_axis_microvolt_per_K": {"a": {"300 K": -191, "600 K": -138, "900 K": -119}, "c": {"300 K": -917, "600 K": -510, "900 K": -356}}, "undoped_conductivity_over_relaxation_time_1e18_per_ohm_m_s": {"300 K": 6.8e-05, "600 K": 0.019, "900 K": 0.16}, "undoped_conductivity_over_relaxation_time_by_axis_1e18_per_ohm_m_s": {"a": {"300 K": 7.5e-05, "600 K": 0.021, "900 K": 0.18}, "c": {"300 K": 5.3e-05, "600 K": 0.016, "900 K": 0.13}}, "undoped_carriers_of_each_sign_per_cm3": {"300 K": 220000000000000.0, "600 K": 8e+16, "900 K": 8.2e+17}, "fermi_level_above_the_conduction_band_bottom_eV": {"300 K": [0.01, 0.12, 0.4, null], "600 K": [-0.06, 0.1, 0.39, null], "900 K": [-0.12, 0.06, 0.38, null]}, "conductivity_mass_in_electron_masses": {"300 K": [0.13, 0.16, 0.32, null], "600 K": [0.16, 0.18, 0.33, null], "900 K": [0.19, 0.21, 0.34, null]}, "seebeck_mass_in_electron_masses": {"300 K": [0.11, 0.13, 0.17, null], "600 K": [0.12, 0.13, 0.17, null], "900 K": [0.14, 0.14, 0.17, null]}, "highest_power_factor_over_relaxation_time_1e10_W_per_m_K2_s": {"300 K": 1.2, "600 K": 3.3, "900 K": 5.6}, "doping_at_that_power_factor_per_cm3": {"300 K": 3e+18, "600 K": 1e+19, "900 K": 2e+19}, "seebeck_coefficient_at_that_power_factor_microvolt_per_K": {"300 K": -135, "600 K": -138, "900 K": -145}, "gap_of_these_bands_eV": 0.49}, "structure": {"cell": {"a": 4.513, "c": 55.361}, "sites": [["Cd", "3a", 0, 0, 0], ["Cd", "3a", 0, 0, 0.1949], ["Cd", "3a", 0, 0, 0.3898], ["Cd", "3a", 0, 0, 0.5974], ["Cd", "3a", 0, 0, 0.7923], ["Te", "3a", 0, 0, 0.1441], ["Te", "3a", 0, 0, 0.5466], ["Te", "3a", 0, 0, 0.7416], ["Te", "3a", 0, 0, 0.949], ["S", "3a", 0, 0, 0.3441]], "relaxed_in": "r²SCAN+rVV10", "starting_structure": "a calculated one from the Materials Project"}, "ground_state": {"method": "r²SCAN+rVV10", "program": "dft", "energy_above_hull_meV_per_atom": 31, "magnetic_order": "none"}, "notes_on_the_results": {"notes": ["The undoped crystal's own electrons and holes change the coefficient by 10 μV/K or more up to 10¹⁸ per cm³ at 900 K, and the second set's often at heavier doping and lower temperature too. Those values hang on the gap, and on giving electrons and holes the same relaxation time. r²SCAN usually makes a gap too narrow. HSE06 gives these bands a gap of 0.84 eV.", "The bands have a gap of 0.49 eV, against a gap of 0.75 eV without spin–orbit coupling.", "Within 0.3 eV of their bottom, the conduction bands have minima at Γ (one valley).", "The undoped values hang on the gap, and the coefficient above all on the assumption that electrons and holes have the same relaxation time. At 300 and 600 K they hold only for a perfect crystal, since a real one's defects can outnumber so few carriers.", "A null Seebeck coefficient at one doping is where the Fermi level would lie over 0.5 eV beyond the gap, which wasn't calculated."]}, "run_times": {"this_property": ["r²SCAN single point, 2 runs (10 atoms): 10 s (25 k-points) and 14 s (128 k-points) on 4 vCPUs (AMD EPYC).", "r²SCAN single point with band energies (10 atoms, 100 k-points, bands at 58 k-points): 12 s on 16 vCPUs (AMD EPYC).", "r²SCAN single point with band energies (10 atoms, 100 k-points, bands at 3 k-points): 16 s on 4 vCPUs (AMD EPYC).", "r²SCAN+SOC single point with band energies, 4 runs (10 atoms, 100 k-points): from 17 s (bands at 3 k-points) to 29 s (bands at 33 k-points) on 16 vCPUs (AMD EPYC), summing to 94 s.", "BoltzTraP2, band interpolation and Boltzmann transport (10 atoms, 22 bands, 46 irreducible k-points): 13 s on 4 vCPUs (AMD EPYC).", "BoltzTraP2, band interpolation and search for valleys (10 atoms, 22 bands, 46 irreducible k-points): 10 s on 4 vCPUs (AMD EPYC).", "Together these used 32 vCPU-minutes."]}}